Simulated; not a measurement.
{"material": "Fm-3m ThGe(100) on I4/mcm Mo₅Ge₃(100)", "family": "joints between two conductors", "design": {"substrate": "Mo5Ge3", "film": "ThGe", "fit": 1}, "method": "One abrupt interface between two stoichiometric slabs in vacuum, at 0 K, with the film strained to the substrate. Indices are on the axes of each space group's standard setting. Each crystal was relaxed beforehand in r²SCAN+rVV10 in VASP. The learned potential PET-MAD ranked its faces and endings, and with D3 chose the arrangement, and but for magnetic metals and some other magnets set the film's thinning and inner displacements and each slab's far face, which DFT holds as they are. r²SCAN+rVV10 in our DFT code (PAW, 480 eV, dipole correction) relaxed up to 6 Å on each side of the interface, and the same atoms of each slab alone, for up to three pairs of endings. The values are those of the pair with the highest work of separation less the cost of its two cuts, which is the potential's less what the bare slabs gain in DFT.", "check_against_measurements": {"summary": "The works were compared with published values for 30 pairs. The 6 pairs of solid elements, whose values rest on estimated surface energies, were 0.27 J/m² off (root mean square), but the 24 of a metal on a carbide, nitride or boride, mostly measured as liquid drops and then raised by 28% (the median by which the solid metals' calculated surface energies exceed their liquids' measured surface tensions), were 1.3 J/m² too high on average, and their differences hardly beat predicting none (1.15 against 1.26 J/m²). The work functions of 41 faces, nearly all of elements, were 0.31 eV off, and 0.11 eV too low on average. Works between other compounds, and the distance, are unchecked. About a fifth of the library was added after this comparison: most of its magnets, ordered alloys and semimetals, every crystal of over 24 atoms, and those with Pr, Nd or a noble gas.", "properties": {"work of separation": {"bar": "missed, with an error in a change of 1.18 J/m², against a bar of 0.45 and 1.44 for predicting no change", "least_change_taken_as_resolved": "1.45 J/m²"}, "contact potential": {"bar": "missed, with an error in a change of 0.41 eV, against a bar of 0.30 and 0.82 for predicting no change", "least_change_taken_as_resolved": "0.45 eV"}}}, "warnings": ["Nothing tests how far the two crystals would react in time, or whether this interface could be grown. Other faces, endings or oxygen contents can give very different values."], "substrate": {"formula": "Mo5Ge3", "space_group": "I4/mcm", "lattice_lengths_A": [9.832, 9.832, 4.953], "face": "(100)", "cells_in_the_ending": 1, "outer_planes_before_relaxing": "Mo₂, Ge₂ at 1.0 Å, Mo₂ at 1.9 Å, Mo₂Ge₂ at 2.7 Å", "on_the_relaxed_bare_face": "each element's outermost atom lies at a depth of 0.0 Å for Mo and 0.4 Å for Ge", "bare_work_function_eV": 4.13}, "film": {"formula": "ThGe", "space_group": "Fm-3m", "lattice_lengths_A": [6.074, 6.074, 6.074], "face": "(100)", "cells_in_the_ending": 1, "outer_planes_before_relaxing": "ThGe, ThGe at 3.0 Å", "on_the_relaxed_bare_face": "each element's outermost atom lies at a depth of 0.0 Å for Ge and 0.1 Å for Th", "note": "The lattice lengths are the unstrained crystal's, and the bare levels the strained film's.", "bare_work_function_eV": 3.97}, "fit": "5 cells of ThGe(100) on 2 of Mo₅Ge₃(100), with [031] along [010], in 97.4 Å² and 136 atoms; the film is strained by +3.1% and +2.4% in the plane and −0.4% along its normal", "values": {"work_of_separation_J_per_m2": 2.05, "shortest_distance_across_A": 2.47, "contact_potential_eV": -0.16}, "standard_errors": {}, "definitions": {"work_of_separation_J_per_m2": "The energy to part the interface into two relaxed slabs, with the film still strained.", "shortest_distance_across_A": "The shortest distance between an atom of the substrate and one of the film.", "contact_potential_eV": "The film's work function less the substrate's, on the bare faces that join."}, "search": ["the learned potential PET-MAD, with D3's dispersion, relaxed 32 placings, and has a work of separation of 2.14 J/m² for this one", "Mo₅Ge₃ ends, before relaxing and in one cell of its face, in Mo₂, Ge₂ at 1.0 Å, Mo₂ at 1.9 Å, Mo₂Ge₂ at 2.7 Å", "ThGe ends, before relaxing and in one cell of its face, in ThGe, ThGe at 3.0 Å"], "other_endings": [], "bonding": "shortest distance across 2.47 Å (Ge–Mo, the film's atom first); contacts within 1.17 times their covalent radii and 0.7 Å of both atoms' shortest: Ge–Mo 6.2 per nm² at 2.47–3.11 Å, Th–Mo 5.1 per nm² at 2.74–3.94 Å, Th–Ge 5.1 per nm² at 2.97–3.64 Å", "structure": {"cell_A": [[0.0, 9.832, 0.0], [-9.906, 0.0, 0.0], [0.0, 0.0, 40.32]], "symbols": "Mo Mo Ge Ge Mo Mo Mo Mo Ge Ge Mo Mo Ge Ge Mo Mo Mo Mo Ge Ge Mo Mo Mo Mo Ge Ge Mo Mo Ge Ge Mo Mo Mo Mo Ge Ge Mo Mo Mo Mo Ge Ge Mo Mo Ge Ge Mo Mo Mo Mo Ge Ge Mo Mo Mo Mo Ge Ge Mo Mo Ge Ge Mo Mo Mo Mo Ge Ge Mo Mo Mo Mo Ge Ge Mo Mo Ge Ge Mo Mo Mo Mo Ge Ge Mo Mo Mo Mo Ge Ge Mo Mo Ge Ge Mo Mo Th Ge Th Ge Th Ge Th Ge Th Ge Th Ge Th Ge Th Ge Th Ge Th Ge Th Ge Th Ge Th Ge Th Ge Th Ge Th Ge Th Ge Th Ge Th Ge Th Ge", "substrate_atoms": 96, "positions_from_the_learned_potential_A": [[-2.47, 4.23, 7.35], [-9.9, 5.6, 7.35], [-4.95, 3.06, 7.85], [-2.47, 6.77, 7.85], [-9.91, 7.55, 8.97], [-2.48, 2.28, 8.97], [-1.24, 4.92, 9.63], [-3.71, 4.92, 9.63], [-1.24, 0.0, 9.43], [-3.71, 0.0, 9.43], [-4.95, 2.25, 10.35], [-2.48, 7.58, 10.35], [-9.9, 6.58, 11.31], [-2.48, 3.25, 11.31], [-9.9, 9.13, 11.83], [-2.48, 0.7, 11.83], [-2.47, 5.68, 12.29], [-4.95, 4.15, 12.29], [-2.48, 8.18, 12.88], [-4.95, 1.65, 12.88], [-2.48, 2.66, 13.77], [-0.0, 7.17, 13.77], [-3.71, 0.0, 14.53], [-1.24, 0.0, 14.53], [-3.71, 4.92, 14.53], [-1.24, 4.92, 14.53], [-2.48, 7.17, 15.29], [-4.95, 2.66, 15.29], [-2.48, 1.65, 16.18], [-0.0, 8.18, 16.18], [-2.46, 4.15, 16.77], [-9.9, 5.67, 16.79], [-4.99, 0.7, 17.26], [-2.45, 9.12, 17.23], [-4.96, 3.22, 17.74], [-2.47, 6.6, 17.76], [-0.0, 7.61, 18.66], [-2.45, 2.21, 18.67], [-1.23, 4.92, 19.4], [-3.72, 4.89, 19.31], [-1.23, 9.82, 19.73], [-3.72, 0.01, 19.56], [-5.0, 2.26, 20.11], [-2.47, 7.6, 20.11], [-9.9, 6.74, 21.11], [-2.53, 3.12, 21.03], [-2.45, 5.62, 21.76], [-4.93, 4.16, 21.82], [-7.43, 4.23, 7.35], [-4.95, 5.6, 7.35], [-9.9, 3.06, 7.85], [-7.43, 6.77, 7.85], [-4.95, 7.55, 8.97], [-7.43, 2.28, 8.97], [-6.19, 4.92, 9.63], [-8.66, 4.92, 9.63], [-6.19, 0.0, 9.43], [-8.67, 0.0, 9.43], [-0.0, 2.25, 10.35], [-7.43, 7.58, 10.35], [-4.95, 6.58, 11.31], [-7.43, 3.25, 11.31], [-4.95, 9.13, 11.83], [-7.43, 0.7, 11.83], [-7.43, 5.68, 12.29], [-0.0, 4.15, 12.29], [-7.43, 8.18, 12.88], [-9.91, 1.65, 12.88], [-7.43, 2.66, 13.77], [-4.95, 7.17, 13.77], [-8.67, 0.0, 14.53], [-6.19, 0.0, 14.53], [-8.67, 4.92, 14.53], [-6.19, 4.92, 14.53], [-7.43, 7.17, 15.29], [-9.91, 2.66, 15.29], [-7.43, 1.65, 16.18], [-4.95, 8.18, 16.18], [-7.44, 4.15, 16.78], [-4.96, 5.68, 16.77], [-0.02, 0.7, 17.25], [-7.39, 9.12, 17.24], [-9.9, 3.22, 17.8], [-7.45, 6.59, 17.75], [-4.96, 7.63, 18.67], [-7.44, 2.24, 18.74], [-6.19, 4.92, 19.35], [-8.67, 4.91, 19.42], [-6.18, 0.01, 19.9], [-8.66, 0.01, 19.55], [-0.0, 2.2, 20.24], [-7.4, 7.6, 20.07], [-4.87, 6.65, 21.03], [-7.39, 3.18, 21.23], [-7.35, 5.89, 21.83], [-0.02, 4.2, 21.88], [-5.12, 3.64, 32.81], [-8.09, 4.62, 32.97], [-8.09, 4.62, 29.89], [-5.12, 3.64, 29.9], [-5.1, 3.62, 27.02], [-8.13, 4.61, 27.0], [-7.91, 4.56, 24.15], [-5.02, 3.55, 24.19], [-1.16, 5.61, 32.81], [-4.12, 6.59, 32.97], [-4.13, 6.59, 29.89], [-1.16, 5.61, 29.9], [-1.16, 5.63, 26.93], [-4.15, 6.6, 26.94], [-4.22, 6.67, 24.0], [-1.13, 5.51, 23.97], [-3.14, 9.54, 32.81], [-6.1, 0.69, 32.97], [-6.11, 0.69, 29.89], [-3.14, 9.54, 29.9], [-3.15, 9.54, 26.84], [-6.13, 0.69, 26.7], [-6.06, 0.78, 23.49], [-3.18, 9.55, 23.75], [-9.08, 1.67, 32.81], [-2.14, 2.66, 32.97], [-2.15, 2.66, 29.89], [-9.09, 1.68, 29.9], [-9.07, 1.66, 26.86], [-2.09, 2.64, 26.9], [-2.15, 2.58, 23.92], [-9.12, 1.79, 23.07], [-7.1, 7.57, 32.81], [-0.16, 8.56, 32.97], [-0.17, 8.56, 29.89], [-7.11, 7.58, 29.9], [-7.13, 7.59, 26.86], [-0.18, 8.59, 26.7], [-0.28, 8.53, 23.55], [-7.19, 7.66, 23.78]], "relaxed_positions_A": [[-2.47, 4.23, 7.35], [-9.9, 5.6, 7.35], [-4.95, 3.06, 7.85], [-2.47, 6.77, 7.85], [-9.91, 7.55, 8.97], [-2.48, 2.28, 8.97], [-1.24, 4.92, 9.63], [-3.71, 4.92, 9.63], [-1.24, 0.0, 9.43], [-3.71, 0.0, 9.43], [-4.95, 2.25, 10.35], [-2.48, 7.58, 10.35], [-9.9, 6.58, 11.31], [-2.48, 3.25, 11.31], [-9.9, 9.13, 11.83], [-2.48, 0.7, 11.83], [-2.47, 5.68, 12.29], [-4.95, 4.15, 12.29], [-2.48, 8.18, 12.88], [-4.95, 1.65, 12.88], [-2.48, 2.66, 13.77], [0.0, 7.17, 13.77], [-3.71, 0.0, 14.53], [-1.24, 0.0, 14.53], [-3.71, 4.92, 14.53], [-1.24, 4.92, 14.53], [-2.48, 7.17, 15.29], [-4.95, 2.66, 15.29], [-2.48, 1.65, 16.18], [0.0, 8.18, 16.18], [-2.46, 4.14, 16.77], [-9.9, 5.68, 16.79], [-4.96, 0.72, 17.25], [-2.47, 9.11, 17.24], [-4.97, 3.26, 17.76], [-2.47, 6.57, 17.77], [0.0, 7.58, 18.66], [-2.46, 2.24, 18.66], [-1.22, 4.9, 19.41], [-3.71, 4.9, 19.37], [-1.24, 9.85, 19.7], [-3.71, 0.01, 19.63], [-4.99, 2.27, 20.1], [-2.47, 7.59, 20.1], [-9.91, 6.72, 21.11], [-2.53, 3.12, 21.06], [-2.42, 5.65, 21.73], [-4.94, 4.1, 21.8], [-7.43, 4.23, 7.35], [-4.95, 5.6, 7.35], [-9.9, 3.06, 7.85], [-7.43, 6.77, 7.85], [-4.95, 7.55, 8.97], [-7.43, 2.28, 8.97], [-6.19, 4.92, 9.63], [-8.66, 4.92, 9.63], [-6.19, 0.0, 9.43], [-8.67, 0.0, 9.43], [-0.0, 2.25, 10.35], [-7.43, 7.58, 10.35], [-4.95, 6.58, 11.31], [-7.43, 3.25, 11.31], [-4.95, 9.13, 11.83], [-7.43, 0.7, 11.83], [-7.43, 5.68, 12.29], [-0.0, 4.15, 12.29], [-7.43, 8.18, 12.88], [-9.91, 1.65, 12.88], [-7.43, 2.66, 13.77], [-4.95, 7.17, 13.77], [-8.67, 0.0, 14.53], [-6.19, 0.0, 14.53], [-8.67, 4.92, 14.53], [-6.19, 4.92, 14.53], [-7.43, 7.17, 15.29], [-9.91, 2.66, 15.29], [-7.43, 1.65, 16.18], [-4.95, 8.18, 16.18], [-7.44, 4.13, 16.79], [-4.96, 5.7, 16.78], [-0.02, 0.71, 17.24], [-7.41, 9.12, 17.23], [-9.89, 3.23, 17.81], [-7.44, 6.57, 17.76], [-4.96, 7.59, 18.66], [-7.44, 2.28, 18.72], [-6.2, 4.94, 19.41], [-8.67, 4.92, 19.46], [-6.19, 0.01, 19.74], [-8.67, 0.02, 19.59], [0.02, 2.24, 20.25], [-7.43, 7.61, 20.1], [-4.87, 6.65, 21.07], [-7.41, 3.19, 21.24], [-7.4, 5.93, 21.83], [-0.03, 4.2, 21.86], [-5.14, 3.64, 32.84], [-8.1, 4.63, 33.0], [-8.11, 4.63, 29.92], [-5.14, 3.65, 29.93], [-5.13, 3.61, 27.03], [-8.15, 4.61, 27.03], [-7.94, 4.6, 24.16], [-5.04, 3.61, 24.22], [-1.17, 5.61, 32.84], [-4.14, 6.59, 33.0], [-4.15, 6.59, 29.92], [-1.18, 5.61, 29.93], [-1.19, 5.62, 26.96], [-4.15, 6.6, 27.0], [-4.22, 6.67, 24.05], [-1.18, 5.51, 24.01], [-3.15, 9.54, 32.84], [-6.12, 0.69, 33.0], [-6.13, 0.7, 29.92], [-3.16, 9.55, 29.93], [-3.14, 9.54, 26.87], [-6.15, 0.7, 26.78], [-6.02, 0.8, 23.61], [-3.15, 9.57, 23.81], [-9.1, 1.68, 32.84], [-2.16, 2.66, 33.0], [-2.17, 2.66, 29.92], [-9.1, 1.68, 29.93], [-9.09, 1.67, 26.89], [-2.12, 2.64, 26.96], [-2.18, 2.64, 23.97], [-9.12, 1.78, 23.22], [-7.12, 7.58, 32.84], [-0.18, 8.56, 33.0], [-0.19, 8.56, 29.92], [-7.12, 7.58, 29.93], [-7.13, 7.62, 26.87], [-0.18, 8.57, 26.79], [-0.26, 8.49, 23.65], [-7.15, 7.71, 23.8]], "largest_force_eV_per_A": 0.036}, "run_times": ["structure search with the learned potential PET-MAD and D3 (136 atoms): 163 s on 16 vCPUs (AMD EPYC).", "r²SCAN+rVV10 relaxation of a slab in our DFT code, 3 runs (40 to 136 atoms): 45 to 617 s each on 16 vCPUs (Intel Xeon).", "r²SCAN+rVV10 single point of a slab in our DFT code (136 atoms): 277 s on 60 vCPUs (Intel Xeon).", "r²SCAN+rVV10 single point of a slab in our DFT code, 2 runs (40 to 96 atoms): 45 to 210 s each on 16 vCPUs (Intel Xeon)."]}